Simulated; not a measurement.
{"formula": "K2Ge(IO3)6", "space_group": "R-3", "property": "band gap under pressure", "method": {"name": "r²SCAN, from cells of slightly less and more volume with the shape and atoms relaxed, at 0 K", "program": "dft", "known_error": "In our tests of r²SCAN on nine mostly stiff crystals without moments, the gap's dE/d ln V was on average 1.0 eV from the measured one and its dE/dP 7 meV per GPa, though a soft crystal's error per GPa can be many times that."}, "notes": ["The slopes leave out spin–orbit coupling, which can change them.", "The remaining notes are on the crystal's structure and ground state.", "The gap in r²SCAN is typically 20 to 30% too narrow, by our tests."], "structure": {"cell": {"a": 11.167, "c": 11.394}, "sites": [["K", "6c", 0, 0, 0.3244], ["Ge", "3a", 0, 0, 0], ["I", "18f", 0.0208, 0.4104, 0.7742], ["O", "18f", 0.0532, 0.5716, 0.3611], ["O", "18f", 0.0641, 0.5362, 0.1205], ["O", "18f", 0.0794, 0.1556, 0.1013]], "relaxed_in": "r²SCAN", "starting_structure": "a measured one from the Crystallography Open Database"}, "values": {"gap_slope_with_pressure_meV_per_GPa": -47.8, "gap_slope_with_log_volume_eV": 1.39, "least_direct_gap_slope_with_log_volume_eV": 1.44, "hydrostatic_bulk_modulus_GPa": 29.2}, "ground_state": {"method": "r²SCAN", "program": "dft", "energy_above_hull_meV_per_atom": 0, "band_gap_eV": 3.66, "band_gap_with_spin_orbit_eV": 3.61, "magnetic_order": "none"}, "notes_on_the_results": {"notes": ["With 2% less and more volume (steps of 0.02 in ln V), and the shape and atoms relaxed, the pressure changes by +0.62 and −0.55 GPa, which is a bulk modulus of 29.2 GPa. Each 1% of volume changes a by 0.28% and c by 0.44%.", "The r²SCAN gap changes by −29 meV when squeezed and by +27 meV when stretched, so dE/d ln V is 1.39 eV and dE/dP is −47.8 meV per GPa.", "The least direct gap changes by −28 meV when squeezed and by +29 meV when stretched, so its dE/d ln V is 1.44 eV and its dE/dP is −49.2 meV per GPa."]}, "run_times": {"this_property": ["r²SCAN relaxation in a fixed cell, 5 runs (27 atoms, 5×5×5 k-mesh): from 16 s (2 steps) to 36 s (8 steps) on 16 vCPUs (AMD EPYC), summing to 2.1 min.", "r²SCAN single point with band energies, 3 runs (27 atoms, 3×3×3 k-mesh, bands at 31 k-points): 10 to 11 s each on 16 vCPUs (AMD EPYC), summing to 32 s.", "Together these used 43 vCPU-minutes."]}}